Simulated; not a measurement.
{"formula": "NaFe2I8", "space_group": "C2/m", "property": "altermagnetism and spin splitting", "method": {"name": "r²SCAN+U+rVV10 (U = 2.5 eV on Fe)", "program": "dft", "known_error": "Its classing of a given order agreed with a second analysis for all 137 antiferromagnets in our tests, so it is as sure as the calculated order and structure."}, "notes": ["The values leave out spin–orbit coupling.", "The remaining notes are on the crystal's structure and ground state.", "r²SCAN+U+rVV10 can choose the wrong magnetic order, or give one to a crystal that really has none."], "caution": "The crystal's structure or ground state is in some doubt; see the notes after the results.", "structure": {"cell": {"a": 15.545, "b": 7.813, "c": 7.136, "beta": 92.81}, "sites": [["Na", "2a", 0, 0, 0], ["Fe", "4i", 0.1679, 0, 0.6226], ["I", "4i", 0.1741, 0, 0.263], ["I", "4i", 0.3223, 0, 0.7607], ["I", "8j", 0.0856, 0.2593, 0.7346]], "relaxed_in": "r²SCAN+U+rVV10 (U = 2.5 eV on Fe)", "starting_structure": "a calculated one from the Alexandria database"}, "values": {"is_altermagnet": false, "largest_spin_moment_within_a_sphere_μB": 3.8}, "ground_state": {"method": "r²SCAN+U+rVV10", "program": "dft", "energy_above_hull_meV_per_atom": 125, "magnetic_order": "antiferromagnetic"}, "notes_on_the_results": {"notes": ["In the calculated order, spins are parallel out to 5.03 Å, and opposed in all of the Fe–Fe pairs at 5.42 Å and in all at 7.03 Å. The real crystal's pattern can be another.", "It isn't an altermagnet, since a translation takes one spin's atoms to the other's, which makes the two spins' bands the same at every k-point. None of the orders that were searched is one.", "The remaining notes are on the crystal's structure and ground state.", "The crystal's relaxation moved far from the starting structure.", "The ground state's Fermi level lies about 0.4 eV below a gap of about 0.8 eV, with 2 holes between them for every 22 atoms.", "The crystal comes out as a metal with its U, which suits insulators: a U favours moments, and an order of charges or orbitals that would open a gap can be missed."]}}